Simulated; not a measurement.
{"formula": "BaHfN2", "space_group": "P4/nmm", "property": "band gap", "method": {"name": "HSE06, without phonons or spin–orbit coupling, but for the values that name the coupling", "program": "dft", "known_error": "In our tests on 150 semiconductors to which it gave 1 to 4 eV, HSE06 missed the measured gap by 0.3 eV on average, and was up to about 1 eV too narrow in ionic ones."}, "notes": ["The change that spin–orbit coupling makes to the gap is from HSE06 made self-consistent with it.", "In our tests on 16 gaps under 4 eV, HSE06 with the coupling was 0.2 eV narrower than measured on average, and it can be 1 eV narrower in an ionic crystal."], "structure": {"origin_choice": 2, "cell": {"a": 4.132, "c": 8.394}, "sites": [["Ba", "2c", 0.25, 0.25, 0.3486], ["Hf", "2c", 0.25, 0.25, 0.9145], ["N", "2a", 0.75, 0.25, 0], ["N", "2c", 0.25, 0.25, 0.679]], "relaxed_in": "r²SCAN", "starting_structure": "a calculated one from the Materials Project"}, "values": {"band_gap_eV": 2.28, "gap_type": "indirect", "valence_top_at": "A", "conduction_bottom_at": "Γ", "least_direct_gap_eV": 2.32, "least_direct_gap_at": "Z", "band_gap_with_spin_orbit_eV": 2.21, "gap_type_with_spin_orbit": "direct, or nearly so", "least_direct_gap_with_spin_orbit_eV": 2.21}, "measured": ["Measured: band gap 2.17 eV (polycrystal, optical absorption edge).", "Measured: smallest direct gap 2.18 eV (298 K, diffuse reflectance)."], "ground_state": {"method": "r²SCAN", "program": "dft", "energy_above_hull_meV_per_atom": 0, "band_gap_eV": 1.67, "band_gap_with_spin_orbit_eV": 1.6, "magnetic_order": "none"}, "run_times": {"this_property": ["HSE06 single point with band energies (8 atoms, 64 k-points, bands at 1 k-point): 23 s on 16 vCPUs (Intel Xeon).", "HSE06 single point (8 atoms, 32 k-points): 22 s on 16 vCPUs (AMD EPYC).", "HSE06+SOC single point (8 atoms, 32 k-points): 72 s on 16 vCPUs (Intel Xeon).", "Together these used 31 vCPU-minutes."]}}